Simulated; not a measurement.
{"formula": "Li8OsO6", "space_group": "P-1", "property": "magnetic ground state among collinear orders", "method": {"name": "r²SCAN", "program": "dft", "known_error": "On insulators without a U in our tests, it told rightly whether a magnet has a net moment or is an antiferromagnet in 124 of 135, missed measured ordered moments by 0.4 μB on average, and gave an order to 9 of 22 that really have none. Its competing phases and elements may have used any of our builds. Put on one zero, their energies agreed within 0.13 meV per atom in nine of ten, but about one magnetic run in fifty ended in another state."}, "notes": ["The moments are spins alone, and a site's is that within a sphere whose radius is about 0.4 of its atom's shortest bond. That holds only a third to three quarters of a 4d or 5d ion's spin.", "A label such as O3 counts that element's sites, in the structure's order.", "The values with spin–orbit coupling rest on a further run, with no atom moved and the spins started along c. All the others leave it out.", "With spin–orbit coupling a gap in r²SCAN is usually too narrow, so it needn't be nearer the real one than the gap without.", "The magnetic orders were compared without spin–orbit coupling, which is strong on Os, and can change which is lowest."], "caution": "Some of these results are doubtful; see the notes after them.", "values": {"magnetic_order": "antiferromagnetic", "kind_of_order_is_decided_in_this_method": true, "net_moment_μB_per_formula_unit": 0.0, "site_moments_μB": {"Os": [0.99, -0.99], "O3": [0.03, -0.03], "O1": [0.12, -0.12], "O2": [0.03, -0.03]}, "with_spin_orbit": {"sizes_of_spin_moments_μB": {"Os": 0.94}}, "without_it_on_the_same_k_points": {"sizes_of_spin_moments_μB": {"Os": 0.99}}, "list_of_orders_from_another_structure_or_filling": [{"order": "the ground state's order (spins opposed in 2/3 of the Os–Os pairs at 5.37 Å and 2/3 at 5.89 Å)", "energy_meV_per_magnetic_atom": -62}, {"order": "spins opposed in 2/3 of the Os–Os pairs at 5.37 Å and 1/3 at 5.89 Å", "energy_meV_per_magnetic_atom": -60}, {"order": "spins opposed in none of the Os–Os pairs at 5.37 Å and all at 5.89 Å", "energy_meV_per_magnetic_atom": -1.4}, {"order": "parallel spins", "energy_meV_per_magnetic_atom": 0}]}, "structure": {"cell": {"a": 5.312, "b": 5.409, "c": 5.852, "alpha": 90.88, "beta": 116.39, "gamma": 119.15}, "sites": [["Li", "2i", 0.1315, 0.2351, 0.6442], ["Li", "2i", 0.2568, 0.4912, 0.3605], ["Li", "2i", 0.304, 0.6375, 0.9772], ["Li", "2i", 0.4191, 0.8994, 0.6531], ["Os", "1a", 0, 0, 0], ["O", "2i", 0.134, 0.9062, 0.7578], ["O", "2i", 0.1524, 0.7623, 0.2411], ["O", "2i", 0.477, 0.3891, 0.2376]], "relaxed_in": "r²SCAN", "starting_structure": "a calculated one from the Open Quantum Materials Database"}, "ground_state": {"method": "r²SCAN", "program": "dft", "energy_above_hull_meV_per_atom": 46}, "notes_on_the_results": {"notes": ["By their coarse meshes of k-points, the list's energies can be several meV off.", "The crystal's relaxation began in space group R-3 with 15 atoms in the primitive cell, and didn't keep that symmetry.", "Spins are opposed in all of the Os–Os pairs at 5.31 Å and in none at 5.41 Å. The spins form alternating (100) layers, 4.0 Å apart.", "This is the lowest state found from seven collinear starts. The list's distances and energies, per Os, are from rougher runs with fewer k-points, on the structure to which parallel spins first relaxed. With the two compared states relaxed and with the full k-points, this state lies 2.8 meV per Os below parallel spins. The list leaves out the state without moments, which lies at +610. In the list, the states at −1.4 and 0 are metals.", "The starting structure's symmetry leaves electrons in a partly filled degenerate level, which this order's lower symmetry splits. Parallel spins weren't found with the same distortion, so the small difference between the two may hold more than a coupling of the spins.", "The list is from before parallel spins gained 113 meV per Os, so its differences hold much of that gain, and aren't couplings of the spins.", "Without a U, the gap in r²SCAN of a compound with moments on an open d shell can be several times too narrow.", "By the formula's charges, its Os has four 5d electrons, and in an octahedron spin–orbit coupling usually leaves such an ion with no moment (J = 0). So the real crystal may well have no moments on Os, and no order of them. In our tests K₂OsBr₆ and Ba₂YIrO₆ kept their moments even with the coupling, though both are really non-magnetic (Warzanowski et al., doi:10.1103/PhysRevB.108.125120, 2023; and Hammerath et al., arXiv:1707.06027, 2017)."]}}